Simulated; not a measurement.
{"formula": "BaAu2In2", "space_group": "I4/mmm", "property": "plasma frequency and Fermi velocity", "method": {"name": "r²SCAN", "program": "The DFT code and BoltzTraP2 26.3.1", "known_error": "In our tests on 28 metals, its plasma frequencies missed the measured ones by 13% in the median and were mostly too high, most of all in the magnets Fe and FeSn, at 1.7 and 2.6 times the measured."}, "notes": ["BoltzTraP2 interpolated the bands from 153 irreducible k-points. The sums over the Fermi surface are at 300 K, without spin–orbit coupling. The plasma frequency is Drude's, unscreened. All electrons are taken to have one mean free path λ, which isn't calculated. Correlations that make electrons heavier are left out."], "structure": {"cell": {"a": 4.642, "c": 12.181}, "sites": [["Ba", "2a", 0, 0, 0], ["Au", "4e", 0, 0, 0.3839], ["In", "4d", 0, 0.5, 0.25]], "relaxed_in": "r²SCAN", "starting_structure": "a calculated one from the Alexandria database"}, "values": {"plasma_frequency_eV": 5.21, "rms_fermi_velocity_1e5_m_per_s": 6.74, "resistivity_times_mean_free_path_1e-16_ohm_m2": 13.3, "lowest_plasma_frequency_eV": 4.24, "highest_plasma_frequency_eV": 5.63, "resistivity_times_mean_free_path_along_best_axis_1e-16_ohm_m2": 11.2, "resistivity_times_mean_free_path_along_worst_axis_1e-16_ohm_m2": 21.0}, "ground_state": {"method": "r²SCAN", "program": "dft", "energy_above_hull_meV_per_atom": 10, "magnetic_order": "none"}, "notes_on_the_results": {"notes": ["The plasma frequency is 5.63 eV in the ab plane and 4.24 along c, with a root mean square of 5.21. On their own k-mesh, these sums have 0.60 states per eV and atom at the Fermi level.", "The resistivity times λ is 11.2 × 10⁻¹⁶ Ω m² in the ab plane and 21.0 along c, with a harmonic mean of 13.3.", "The remaining notes are on the crystal's structure and ground state.", "The crystal lies 10 meV per atom above another structure of this formula, a measured one (COD 4308151) in space group Pnma."]}, "run_times": {"this_property": ["r²SCAN single point with band energies, 3 runs (5 atoms, 400 k-points): from 14 s (bands at 65 k-points) to 20 s (bands at 153 k-points) on 4 vCPUs (AMD EPYC), summing to 53 s.", "BoltzTraP2, band interpolation and Boltzmann transport, 2 runs (5 atoms, 5 bands): 10 s (65 irreducible k-points) and 11 s (153 irreducible k-points) on 4 vCPUs (AMD EPYC).", "Together these used 4.9 vCPU-minutes."]}}